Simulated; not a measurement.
{"property": "hyperfine couplings of a paramagnetic defect, as ESR and ENDOR would see them", "host": "wurtzite AlN", "formula": "AlN", "defect": "S on a site of N", "symbol": "S_N", "charge": 0, "spin_S": "1/2", "method": "Every coupling is calculated by DFT, and not measured, in the plane-wave PAW program VASP 6.6.1 (a patched build), with the tensors as in Szász, Hornos, Marsman and Gali (Phys. Rev. B 88, 075202). Each is under its method's name: the screened hybrid HSE06; DD-PBE0, an unscreened hybrid with a share of 1/ε∞ = 0.236 of exact exchange (with ε∞ from r²SCAN in our DFT code); the meta-GGA r²SCAN; or the GGA PBEsol. With less exact exchange a trapped carrier tends to spread further. The cell has 160 sites, on r²SCAN's lattice from our DFT code, with the Γ point alone, a cutoff of 400 eV and the PAW files Al_GW, N and S_GW. The starting structure and the spin came from an earlier search over sites, shapes and spins, in r²SCAN and HSE06 in our DFT code. HSE06 relaxed it at that spin, aiming at forces under 0.05 eV/Å. Each method was then made self-consistent at that one structure and spin, from HSE06's orbitals. To show the one k-point's error, which is probably smaller in the hybrids, PBEsol was also run on a 2×2×2 Monkhorst–Pack mesh. The contact term includes VASP's perturbative term for the core's polarisation at N, which VASP finds with a GGA's potential in every method. It leaves out the frozen core's polarisation at Al and S. The calculation is scalar-relativistic, with no spin–orbit coupling, and so has no g shift and no orbital term. It has no vibrations either. Nuclear spins, moments and abundances are from EasySpin's table, after Stone (IAEA INDC(NDS)-0658 and 0650).", "lab_check": "For nuclei other than transition-metal guests' own, the method passed its check against 73 measured couplings of 45 centres: HSE06's median error in a coupling's size was 7%, with 65 within 30%. DD-PBE0's was 7%, r²SCAN's 10% and PBEsol's 19%. HSE06's median error in 16 measured quadrupole couplings' sizes was 8%, and 58 of 71 centres had the point group of their source's model. Signs weren't checked, and many of the measured values were read from abstracts or from others' tables. Another 8 measured centres have no finished calculation.", "known_error": "In tests in HSE06 on a few centres, the largest coupling of the atom with the most spin changed by up to 7% in a cell twice as large (5 centres, in SiC, AlN, Si₃N₄ and HfO₂), by up to 3% with a higher cutoff and finer grids (9 centres), and by under 1% when relaxed further (10). In the first two of those tests, weaker couplings changed by up to 11% and 6%. All of those were at the Γ point. For five more centres in smaller cells of InGaZnO₄, In₂O₃ and ZnO, three of them at a mean-value point, the higher cutoff and finer grids changed none by over 4%. In narrower gaps the spin reaches further, and the errors are larger: for Se⁺ in Si, in PBEsol, 512 sites on a mesh changed the nearest Si's coupling by about 20%, and a weaker one by over a factor of two. Each PAW file was tested on a few small radicals or free ions, against all-electron X2C in PySCF in the same functional, with the coupling's operator by our own code. Each isotope below has VASP's error in a for the worst test with s-like spin, and for the worst with pure p or d spin, whose a comes from polarisation alone, where there was such a test. Those errors are percentages of the all-electron HSE06 value, and a positive one lies on the side away from zero. With p or d spin, much of r²SCAN's and PBEsol's difference from HSE06 in a is this error in the core's treatment, so b and the atoms' spins compare the functionals more fairly. The field gradients weren't tested in that way. Quadrupole couplings of B, Zn, Ga, Ge and In may be somewhat off. Searching 61 defects again, with three times the random moves, found a lower state at 7 of their 183 stable charges (4%).", "definitions": "Couplings are for H = S·A·I, with the state's whole spin S, and include the sign of the isotope's magnetic moment. The isotropic part a is the contact term. The axial part b is half of the dipolar principal value of largest size, so an axial tensor has a + 2b along its axis and a − b across it. At g = 2, 28.0 MHz splits a line by 1 mT. Vzz is the electric field gradient's principal value of largest size, and η is |Vxx − Vyy|/|Vzz|. In the methods other than HSE06, b and Vzz are from the principal values whose axes lie nearest to HSE06's. An atom's spin is the net spin, in electrons, of all the space that is nearer to it than to any other atom, so a vacancy's is shared among its neighbours. The parts by angular momentum are those within its PAW sphere, which misses much of a diffuse orbital and can take in some of a neighbour's. Places are in Å from the defect's middle. They and the axes are in the Cartesian frame of the primitive cell below. A small v is a vacancy.", "notes": ["The quadrupole coupling of Al may be somewhat too small, through its PAW file."], "structure_in_HSE06": {"in_words": "One S lies on a 4-fold site of N, with 4 Al at 2.21 to 2.31 Å.", "atoms_as_element_x_y_z_spin": ["S 0.00 0.00 0.00 0.00", "Al -0.07 -2.10 0.69 0.00", "Al -1.86 0.98 0.69 0.00", "Al -0.07 -0.04 -2.25 0.00", "Al 1.89 1.09 0.76 0.28"]}, "spin_on_all_atoms_by_element": {"HSE06": {"Al": 0.64, "N": 0.36, "S": 0.0}, "DD-PBE0": {"Al": 0.64, "N": 0.36, "S": 0.0}, "r²SCAN": {"Al": 0.63, "N": 0.37, "S": 0.0}, "PBEsol": {"Al": 0.61, "N": 0.39, "S": 0.0}, "PBEsol on the mesh": {"Al": 0.63, "N": 0.37, "S": 0.0}}, "isotopes": {"³³S": {"I": "3/2", "γ/2π_MHz/T": 3.272, "Q_barn": -0.0678, "natural_abundance_percent": 0.76, "tests_on_radicals": {"with s-like spin": {"all_electron_a_in_HSE06_MHz": 230, "VASP's_error_percent": {"HSE06": 1, "r²SCAN": -3, "PBEsol": 3}}, "with pure p spin": {"all_electron_a_in_HSE06_MHz": 34.3, "VASP's_error_percent": {"HSE06": -1, "r²SCAN": -18, "PBEsol": 18}}, "VASP's_error_in_b_in_HSE06_percent": 0}}, "²⁷Al": {"I": "5/2", "γ/2π_MHz/T": 11.103, "Q_barn": 0.1466, "natural_abundance_percent": 100.0, "tests_on_radicals": {"with s-like spin": {"all_electron_a_in_HSE06_MHz": 640, "VASP's_error_percent": {"HSE06": -1, "r²SCAN": -5, "PBEsol": 0}}, "with pure p spin": {"all_electron_a_in_HSE06_MHz": -118, "VASP's_error_percent": {"HSE06": 4, "r²SCAN": 11, "PBEsol": -4}}, "VASP's_error_in_b_in_HSE06_percent": 0}}, "¹⁴N": {"I": "1", "γ/2π_MHz/T": 3.078, "Q_barn": 0.02044, "natural_abundance_percent": 99.632, "tests_on_radicals": {"with s-like spin": {"all_electron_a_in_HSE06_MHz": 127, "VASP's_error_percent": {"HSE06": 2, "r²SCAN": 13, "PBEsol": 5}}, "with pure p spin": {"all_electron_a_in_HSE06_MHz": 26.2, "VASP's_error_percent": {"HSE06": 6, "r²SCAN": 67, "PBEsol": 22}}, "VASP's_error_in_b_in_HSE06_percent": 3}}}, "about_the_shells": "No symmetry was imposed on the runs. The approximate point group has those of the crystal's operations that keep the nearby atoms within 0.07 Å (0.2 Å in a flexible network, if its bonds match), and the main spins and their couplings within 15%, in HSE06 or on a mesh if one was run. Spins and tensors are averaged over it, since the supercell and its k-point often have less symmetry than the defect. Where they split like nuclei by more than that, the group found is too low. A shell is the nuclei of one element that lie about as far from the defect's middle and whose principal values match within about 5% of the largest, by symmetry or by chance. Its values are their mean, and its place, neighbours and axis are those of one of them. Only the defect's own atoms, those with the most spin and the most strongly coupled are given, and none that lies nearly as close to the defect's image in the next cell. The values are for one frozen structure, whose spin can be gathered on fewer atoms than ESR finds. A real centre that hops or tunnels between like distortions shows their average, and one on another of the host's sites may differ.", "approximate_point_group": "Cs", "shells": [{"nucleus": "³³S", "count": 1, "role": "the defect's own", "place_Å": "0.00 0.00 0.00", "from_the_nearest_atom_with_the_most_spin_Å": 2.31, "neighbours": "4 Al at 2.21 to 2.31 Å", "spin_on_each_atom": {"HSE06": 0.001, "DD-PBE0": 0.001, "r²SCAN": 0.0, "PBEsol": 0.001, "PBEsol on the mesh": 0.001}, "isotropic_a_MHz": {"HSE06": -0.59, "DD-PBE0": -0.6, "r²SCAN": -0.84, "PBEsol": -0.4, "PBEsol on the mesh": -0.18}, "axial_b_MHz": {"HSE06": 0.09, "DD-PBE0": 0.09, "r²SCAN": 0.08, "PBEsol": 0.1, "PBEsol on the mesh": 0.09}, "principal_values_in_HSE06_MHz": [-0.69, -0.67, -0.41], "axis_of_b_in_HSE06": "0.68 0.39 0.62", "quadrupole_coupling_eQVzz/h_MHz": {"HSE06": 1.56, "DD-PBE0": 1.56, "r²SCAN": 1.41, "PBEsol": 1.21, "PBEsol on the mesh": 1.24}, "η_in_HSE06": 0.23}, {"nucleus": "²⁷Al", "count": 1, "role": "the one with the most spin in HSE06", "place_Å": "1.89 1.09 0.76", "neighbours": "3 N at 1.88 to 1.89 Å and 1 S at 2.31 Å", "spin_on_each_atom": {"HSE06": 0.279, "DD-PBE0": 0.278, "r²SCAN": 0.273, "PBEsol": 0.223, "PBEsol on the mesh": 0.258}, "spin_in_its_sphere_in_HSE06": {"s": 0.025, "p": 0.065, "d": 0.024}, "isotropic_a_MHz": {"HSE06": 225, "DD-PBE0": 225, "r²SCAN": 225, "PBEsol": 196, "PBEsol on the mesh": 218}, "axial_b_MHz": {"HSE06": 28.6, "DD-PBE0": 28.5, "r²SCAN": 27.9, "PBEsol": 22.4, "PBEsol on the mesh": 26.7}, "principal_values_in_HSE06_MHz": [282, 197, 196], "axis_of_b_in_HSE06": "0.82 0.48 0.31", "quadrupole_coupling_eQVzz/h_MHz": {"PBEsol": 7.14, "PBEsol on the mesh": 5.21}, "η_in_HSE06": 0.62}, {"nucleus": "²⁷Al", "count": 1, "place_Å": "-0.09 -0.05 3.09", "from_the_nearest_atom_with_the_most_spin_Å": 3.26, "neighbours": "4 N at 1.88 to 1.91 Å", "spin_on_each_atom": {"HSE06": 0.012, "DD-PBE0": 0.012, "r²SCAN": 0.012, "PBEsol": 0.013, "PBEsol on the mesh": 0.012}, "spin_in_its_sphere_in_HSE06": {"s": 0.005, "p": 0.003}, "isotropic_a_MHz": {"PBEsol": 58.3, "PBEsol on the mesh": 43.4}, "axial_b_MHz": {"HSE06": 1.44, "DD-PBE0": 1.44, "r²SCAN": 1.41, "PBEsol": 1.01, "PBEsol on the mesh": 1.44}, "principal_values_in_HSE06_MHz": [49.6, 45.4, 45.3], "axis_of_b_in_HSE06": "0.86 0.50 -0.09", "quadrupole_coupling_eQVzz/h_MHz": {"HSE06": -2.53, "DD-PBE0": -2.53, "r²SCAN": -2.4, "PBEsol": -2.05, "PBEsol on the mesh": -2.36}, "η_in_HSE06": 0.43}, {"nucleus": "²⁷Al", "count": 2, "place_Å": "6.15 -0.05 3.10", "from_the_nearest_atom_with_the_most_spin_Å": 4.99, "neighbours": "4 N at 1.86 to 1.90 Å", "spin_on_each_atom": {"HSE06": 0.011, "DD-PBE0": 0.011, "r²SCAN": 0.011, "PBEsol": 0.012, "PBEsol on the mesh": 0.011}, "spin_in_its_sphere_in_HSE06": {"s": 0.004, "p": 0.003, "d": 0.001}, "isotropic_a_MHz": {"HSE06": 38.9, "DD-PBE0": 39.2, "r²SCAN": 40.8, "PBEsol": 46.1, "PBEsol on the mesh": 38.1}, "axial_b_MHz": {"HSE06": 1.49, "DD-PBE0": 1.49, "r²SCAN": 1.49, "PBEsol": 1.11, "PBEsol on the mesh": 1.49}, "principal_values_in_HSE06_MHz": [41.9, 37.5, 37.4], "axis_of_b_in_HSE06": "0.81 -0.58 0.07", "quadrupole_coupling_eQVzz/h_MHz": {"HSE06": 2.47, "DD-PBE0": 2.47, "r²SCAN": 2.39, "PBEsol": 2.2, "PBEsol on the mesh": 2.33}, "η_in_HSE06": 0.94}, {"nucleus": "¹⁴N", "count": 2, "place_Å": "1.45 2.72 -0.05", "from_the_nearest_atom_with_the_most_spin_Å": 1.88, "neighbours": "4 Al at 1.86 to 1.90 Å", "spin_on_each_atom": {"HSE06": 0.058, "DD-PBE0": 0.058, "r²SCAN": 0.058, "PBEsol": 0.05, "PBEsol on the mesh": 0.056}, "spin_in_its_sphere_in_HSE06": {"s": 0.012, "p": 0.027}, "isotropic_a_MHz": {"HSE06": 36.8, "DD-PBE0": 36.8, "r²SCAN": 38.3, "PBEsol": 36.0, "PBEsol on the mesh": 32.8}, "core's_part_of_a_in_HSE06_MHz": -1.4, "axial_b_MHz": {"HSE06": 2.19, "DD-PBE0": 2.19, "r²SCAN": 2.21, "PBEsol": 1.72, "PBEsol on the mesh": 2.08}, "principal_values_in_HSE06_MHz": [41.2, 34.8, 34.5], "axis_of_b_in_HSE06": "0.70 -0.45 0.56", "quadrupole_coupling_eQVzz/h_MHz": {"HSE06": -0.45, "DD-PBE0": -0.46, "r²SCAN": -0.47, "PBEsol": -0.52, "PBEsol on the mesh": -0.42}, "η_in_HSE06": 0.1}, {"nucleus": "¹⁴N", "count": 1, "place_Å": "4.65 2.68 -0.05", "from_the_nearest_atom_with_the_most_spin_Å": 3.29, "neighbours": "4 Al at 1.85 to 1.90 Å", "spin_on_each_atom": {"HSE06": 0.058, "DD-PBE0": 0.058, "r²SCAN": 0.058, "PBEsol": 0.05, "PBEsol on the mesh": 0.057}, "spin_in_its_sphere_in_HSE06": {"s": 0.01, "p": 0.025}, "isotropic_a_MHz": {"HSE06": 31.7, "DD-PBE0": 31.7, "r²SCAN": 33.5, "PBEsol": 31.2, "PBEsol on the mesh": 27.2}, "core's_part_of_a_in_HSE06_MHz": -1.34, "axial_b_MHz": {"HSE06": 2.03, "DD-PBE0": 2.03, "r²SCAN": 2.11, "PBEsol": 1.6, "PBEsol on the mesh": 2.04}, "principal_values_in_HSE06_MHz": [35.7, 29.7, 29.5], "axis_of_b_in_HSE06": "0.75 0.44 -0.49", "quadrupole_coupling_eQVzz/h_MHz": {"HSE06": -0.21, "DD-PBE0": -0.21, "r²SCAN": -0.18, "PBEsol": -0.06, "PBEsol on the mesh": -0.16}, "η_in_HSE06": 0.75}, {"nucleus": "²⁷Al", "count": 2, "place_Å": "3.06 3.47 0.63", "from_the_nearest_atom_with_the_most_spin_Å": 2.66, "neighbours": "4 N at 1.90 to 1.93 Å", "spin_on_each_atom": {"HSE06": 0.117, "DD-PBE0": 0.117, "r²SCAN": 0.112, "PBEsol": 0.094, "PBEsol on the mesh": 0.111}, "spin_in_its_sphere_in_HSE06": {"s": 0.002, "p": 0.017, "d": 0.015}, "isotropic_a_MHz": {"HSE06": 12.5, "DD-PBE0": 13.2, "r²SCAN": 13.3, "PBEsol": 21.0, "PBEsol on the mesh": 20.1}, "axial_b_MHz": {"HSE06": 9.46, "DD-PBE0": 9.47, "r²SCAN": 9.22, "PBEsol": 7.51, "PBEsol on the mesh": 9.26}, "principal_values_in_HSE06_MHz": [31.4, 3.08, 2.95], "axis_of_b_in_HSE06": "0.05 0.95 -0.31", "quadrupole_coupling_eQVzz/h_MHz": {"HSE06": 2.04, "DD-PBE0": 2.04, "r²SCAN": 2.05, "PBEsol": 1.82, "PBEsol on the mesh": 2.04}, "η_in_HSE06": 0.49}, {"nucleus": "¹⁴N", "count": 1, "place_Å": "1.48 0.85 2.59", "from_the_nearest_atom_with_the_most_spin_Å": 1.89, "neighbours": "4 Al at 1.88 to 1.89 Å", "spin_on_each_atom": {"HSE06": 0.037, "DD-PBE0": 0.036, "r²SCAN": 0.037, "PBEsol": 0.032, "PBEsol on the mesh": 0.036}, "spin_in_its_sphere_in_HSE06": {"s": 0.008, "p": 0.014}, "isotropic_a_MHz": {"HSE06": 25.1, "DD-PBE0": 25.1, "r²SCAN": 25.8, "PBEsol": 27.0, "PBEsol on the mesh": 22.9}, "core's_part_of_a_in_HSE06_MHz": -0.57, "axial_b_MHz": {"HSE06": 1.22, "DD-PBE0": 1.22, "r²SCAN": 1.26, "PBEsol": 0.92, "PBEsol on the mesh": 1.21}, "principal_values_in_HSE06_MHz": [27.5, 23.9, 23.7], "axis_of_b_in_HSE06": "-0.61 -0.35 0.71", "quadrupole_coupling_eQVzz/h_MHz": {"HSE06": -0.36, "DD-PBE0": -0.36, "r²SCAN": -0.38, "PBEsol": -0.39, "PBEsol on the mesh": -0.35}, "η_in_HSE06": 0.02}], "agreement_between_methods": {"about": "Each is against HSE06. The overlap is 1 − Σ|s − s′|/Σ(|s| + |s′|) over all atoms, and is 1 where their spins are the same. The counts and the mean are over the shells above that have a principal value of 5 MHz or more in HSE06, and the mean is of the changes' sizes, in the principal value whose axis lies nearest to that of HSE06's largest. DD-PBE0 has nearly HSE06's share of exact exchange in this host, so their agreement is little test.", "DD-PBE0": {"overlap_of_the_atoms'_spins": 1.0, "shells_with_the_same_sign_of_a": "7 of 7", "same_strongest_shell": true, "mean_change_in_the_largest_principal_value_percent": 1}, "r²SCAN": {"overlap_of_the_atoms'_spins": 0.98, "shells_with_the_same_sign_of_a": "7 of 7", "same_strongest_shell": true, "mean_change_in_the_largest_principal_value_percent": 3}, "PBEsol": {"overlap_of_the_atoms'_spins": 0.86, "shells_with_the_same_sign_of_a": "7 of 7", "same_strongest_shell": true, "mean_change_in_the_largest_principal_value_percent": 11}}, "host_crystal": {"space_group": "P6_3mc", "primitive_cell_Å": ["3.1071 0.0000 0.0000", "-1.5536 2.6908 0.0000", "0.0000 0.0000 4.9789"], "supercell_matrix": [[-4, 0, 0], [1, -2, 2], [2, 5, 0]], "nearest_image_Å": 12.4}, "run_times": ["a rough start in PBEsol or PBEsol+U, an HSE06 relaxation, and the couplings in HSE06 and then in the three other methods, and in PBEsol on a mesh, in VASP (160 atoms): 4,494 s on 16 vCPUs (AMD EPYC)."]}